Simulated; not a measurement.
{"formula": "C17H12ClN3O5", "space_group": "P-1", "property": "electric field gradients and quadrupole couplings", "method": {"name": "r²SCAN+rVV10", "program": "dft", "known_error": "In our tests on 74 crystals, 83 quadrupole couplings of various elements lay typically 10% from the measured ones, and within 25% four times in five, though small ones can be far off."}, "notes": ["The gradients are for atoms at rest. Vzz is the tensor's principal value of largest size. A coupling is the size of eQVzz/h, for the isotope's tabulated quadrupole moment Q (Stone, IAEA, INDC(NDS)-0833, 2021). A site's number counts its element's sites in the structure's order.", "Our tests had no ²H, and no ¹⁴N in a molecule. Where water or a CH₃, NH₃ or NH₄ group turns, a measured coupling is an average, and can be far smaller.", "The remaining notes are on the crystal's structure and ground state.", "In a crystal of molecules, the gap in r²SCAN+rVV10 was typically 35 to 45% narrower than by G₀W₀ in our tests."], "caution": "Some of these results are doubtful; see the notes after them.", "structure": {"cell": {"a": 8.184, "b": 9.746, "c": 10.885, "alpha": 99.61, "beta": 109, "gamma": 102.38}, "sites": [["C", "2i", 0.0142, 0.0745, 0.2905], ["C", "2i", 0.0859, 0.0953, 0.1912], ["C", "2i", 0.1126, 0.1374, 0.4232], ["C", "2i", 0.1816, 1.0031, 0.7463], ["C", "2i", 0.1704, 0.6993, 0.9359], ["C", "2i", 0.243, 0.77, 0.0715], ["C", "2i", 0.2821, 0.7132, 0.8633], ["C", "2i", 0.2969, 0.2269, 0.4866], ["C", "2i", 0.3383, 0.4631, 0.0987], ["C", "2i", 0.3538, 0.5765, 0.3917], ["C", "2i", 0.3476, 0.3365, 0.6054], ["C", "2i", 0.3935, 0.6921, 0.5012], ["C", "2i", 0.423, 0.8496, 0.1379], ["C", "2i", 0.434, 0.2124, 0.4389], ["C", "2i", 0.4652, 0.1401, 0.9362], ["C", "2i", 0.4822, 0.5655, 0.3334], ["C", "2i", 0.4618, 0.7937, 0.9256], ["H", "2i", 0.0342, 0.1222, 0.4857], ["H", "2i", 0.0324, 0.6316, 0.8896], ["H", "2i", 0.2071, 0.3944, 0.2792], ["H", "2i", 0.216, 0.0662, 0.9449], ["H", "2i", 0.2213, 0.4985, 0.1012], ["H", "2i", 0.2273, 0.659, 0.757], ["H", "2i", 0.294, 0.3562, 0.0301], ["H", "2i", 0.2894, 0.7042, 0.5397], ["H", "2i", 0.4242, 0.5418, 0.0691], ["H", "2i", 0.4049, 0.1229, 0.3538], ["H", "2i", 0.4521, 0.1967, 0.1316], ["H", "2i", 0.4767, 0.8985, 0.2444], ["O", "2i", 0.0705, 0.365, 0.592], ["O", "2i", 0.1954, 0.4724, 0.3414], ["O", "2i", 0.2562, 0.3579, 0.784], ["O", "2i", 0.2432, 1.0044, 0.6577], ["O", "2i", 0.4402, 0.448, 0.2299], ["N", "2i", 0.1436, 0.1173, 0.11], ["N", "2i", 0.2145, 0.3547, 0.6647], ["N", "2i", 0.2803, 0.0664, 0.8789], ["Cl", "2i", 0.1063, 0.7485, 0.1644]], "relaxed_in": "r²SCAN+rVV10", "starting_structure": "a measured one from the Crystallography Open Database"}, "values": {"sites": {"C1": {"Vzz_1e21_V_per_m2": -1.35, "asymmetry": 0.82}, "C2": {"Vzz_1e21_V_per_m2": -3.64, "asymmetry": 0.02}, "C3": {"Vzz_1e21_V_per_m2": 4.41, "asymmetry": 0.27}, "C4": {"Vzz_1e21_V_per_m2": 2.78, "asymmetry": 0.51}, "C5": {"Vzz_1e21_V_per_m2": 2.15, "asymmetry": 0.27}, "C6": {"Vzz_1e21_V_per_m2": -3.59, "asymmetry": 0.63}, "C7": {"Vzz_1e21_V_per_m2": 3.05, "asymmetry": 0.09}, "C8": {"Vzz_1e21_V_per_m2": 1.49, "asymmetry": 0.61}, "C9": {"Vzz_1e21_V_per_m2": 5.28, "asymmetry": 0.11}, "C10": {"Vzz_1e21_V_per_m2": -3.4, "asymmetry": 0.08}, "C11": {"Vzz_1e21_V_per_m2": -2.58, "asymmetry": 1.0}, "C12": {"Vzz_1e21_V_per_m2": 2.44, "asymmetry": 0.27}, "C13": {"Vzz_1e21_V_per_m2": 2.09, "asymmetry": 0.53}, "C14": {"Vzz_1e21_V_per_m2": 2.9, "asymmetry": 0.21}, "C15": {"Vzz_1e21_V_per_m2": -3.01, "asymmetry": 0.1}, "C16": {"Vzz_1e21_V_per_m2": -2.34, "asymmetry": 0.76}, "C17": {"Vzz_1e21_V_per_m2": 2.28, "asymmetry": 0.32}, "H1": {"Vzz_1e21_V_per_m2": 2.75, "asymmetry": 0.06, "isotope": "2H", "quadrupole_coupling_size_MHz": 0.19, "highest_NQR_line_MHz": 0.145}, "H2": {"Vzz_1e21_V_per_m2": 3.0, "asymmetry": 0.07, "isotope": "2H", "quadrupole_coupling_size_MHz": 0.207, "highest_NQR_line_MHz": 0.159}, "H3": {"Vzz_1e21_V_per_m2": 3.88, "asymmetry": 0.12, "isotope": "2H", "quadrupole_coupling_size_MHz": 0.268, "highest_NQR_line_MHz": 0.209}, "H4": {"Vzz_1e21_V_per_m2": 3.14, "asymmetry": 0.22, "isotope": "2H", "quadrupole_coupling_size_MHz": 0.217, "highest_NQR_line_MHz": 0.175}, "H5": {"Vzz_1e21_V_per_m2": 2.72, "asymmetry": 0.1, "isotope": "2H", "quadrupole_coupling_size_MHz": 0.188, "highest_NQR_line_MHz": 0.145}, "H6": {"Vzz_1e21_V_per_m2": 2.88, "asymmetry": 0.05, "isotope": "2H", "quadrupole_coupling_size_MHz": 0.199, "highest_NQR_line_MHz": 0.152}, "H7": {"Vzz_1e21_V_per_m2": 2.81, "asymmetry": 0.09, "isotope": "2H", "quadrupole_coupling_size_MHz": 0.194, "highest_NQR_line_MHz": 0.15}, "H8": {"Vzz_1e21_V_per_m2": 2.86, "asymmetry": 0.06, "isotope": "2H", "quadrupole_coupling_size_MHz": 0.198, "highest_NQR_line_MHz": 0.151}, "H9": {"Vzz_1e21_V_per_m2": 2.73, "asymmetry": 0.07, "isotope": "2H", "quadrupole_coupling_size_MHz": 0.188, "highest_NQR_line_MHz": 0.145}, "H10": {"Vzz_1e21_V_per_m2": 2.87, "asymmetry": 0.07, "isotope": "2H", "quadrupole_coupling_size_MHz": 0.198, "highest_NQR_line_MHz": 0.152}, "H11": {"Vzz_1e21_V_per_m2": 2.85, "asymmetry": 0.08, "isotope": "2H", "quadrupole_coupling_size_MHz": 0.197, "highest_NQR_line_MHz": 0.151}, "H12": {"Vzz_1e21_V_per_m2": 2.89, "asymmetry": 0.05, "isotope": "2H", "quadrupole_coupling_size_MHz": 0.2, "highest_NQR_line_MHz": 0.152}, "O1": {"Vzz_1e21_V_per_m2": -22.9, "asymmetry": 0.56, "isotope": "17O", "quadrupole_coupling_size_MHz": 14.2, "highest_NQR_line_MHz": 4.03}, "O2": {"Vzz_1e21_V_per_m2": 14.9, "asymmetry": 0.78, "isotope": "17O", "quadrupole_coupling_size_MHz": 9.24, "highest_NQR_line_MHz": 2.53}, "O3": {"Vzz_1e21_V_per_m2": -22.6, "asymmetry": 0.59, "isotope": "17O", "quadrupole_coupling_size_MHz": 14.0, "highest_NQR_line_MHz": 3.96}, "O4": {"Vzz_1e21_V_per_m2": -14.7, "asymmetry": 0.24, "isotope": "17O", "quadrupole_coupling_size_MHz": 9.08, "highest_NQR_line_MHz": 2.69}, "O5": {"Vzz_1e21_V_per_m2": -19.1, "asymmetry": 0.9, "isotope": "17O", "quadrupole_coupling_size_MHz": 11.8, "highest_NQR_line_MHz": 3.18}, "N1": {"Vzz_1e21_V_per_m2": -7.42, "asymmetry": 0.24, "isotope": "14N", "quadrupole_coupling_size_MHz": 3.67, "highest_NQR_line_MHz": 2.97}, "N2": {"Vzz_1e21_V_per_m2": -2.02, "asymmetry": 0.29, "isotope": "14N", "quadrupole_coupling_size_MHz": 0.998, "highest_NQR_line_MHz": 0.82}, "N3": {"Vzz_1e21_V_per_m2": -6.91, "asymmetry": 0.33, "isotope": "14N", "quadrupole_coupling_size_MHz": 3.41, "highest_NQR_line_MHz": 2.84}, "Cl": {"Vzz_1e21_V_per_m2": 34.8, "asymmetry": 0.14, "Vzz_axis": "towards a neighbouring C", "isotope": "35Cl", "quadrupole_coupling_size_MHz": 68.7, "highest_NQR_line_MHz": 34.5}}}, "ground_state": {"method": "r²SCAN+rVV10", "program": "dft", "energy_above_hull_meV_per_atom": 397, "magnetic_order": "none"}, "notes_on_the_results": {"notes": ["By Löwdin's projections, Cl's p orbital along the axis of Vzz holds 1.27 electrons, and the two across it 1.94 each on average. These counts move charge from anions to cations, so they compare only between sites with like neighbours, and to about 0.03 electron. In our tests such counts followed large changes of a gradient, but not always those of about 10%.", "Where the asymmetry is near 1, Vzz's sign and axis say little.", "The remaining notes are on the crystal's structure and ground state.", "The crystal's relaxation moved far from the starting structure."]}, "run_times": {"this_property": ["r²SCAN+rVV10 single point with electric field gradients (76 atoms, 60 k-points): 28 s on 16 vCPUs (AMD EPYC).", "r²SCAN+rVV10 single point (76 atoms, 60 k-points): 41 s on 16 vCPUs (AMD EPYC).", "Together these used 18 vCPU-minutes."]}}